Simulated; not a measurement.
{"material": "amorphous Bi₆₆Pb₃₄ oxide", "nominal_atomic_percent": {"Bi": 28.33, "O": 57.08, "Pb": 14.59}, "how_its_cells_were_made": "The learned potential PET-MAD-S 1.6 cooled 6 melts of about 99 atoms (starting temperature 3900 to 4400 K) at 87 to 97 K/ps, with its pressure corrected to DFT's, to 45% of their starting temperature, and then to 300 K in a few ps. VASP, in r²SCAN+rVV10 without spin, then relaxed each glass's atoms and volume at 0 K. Springs kept the hot anions from pairing. So fast a quench leaves more disorder than a real glass has, and the composition may really crystallise or unmix.", "cell": "Number 6 of 6. One cell's values scatter about the glass's.", "atoms_in_the_cell": {"Bi": 28, "O": 57, "Pb": 15}, "structure": {"method": "A learned potential's quench, last relaxed in r²SCAN+rVV10 by our DFT code.", "cubic_cell_side_angstrom": 12.444, "positions_angstrom": {"Bi": [[5.26, 2.53, 6.67], [4.48, 9.07, 9.82], [8.99, 4.66, 2.21], [7.81, 0.46, 5.62], [8.65, 7.26, 4.49], [10.0, 3.42, 5.46], [0.44, 3.64, 7.88], [2.65, 12.25, 9.11], [7.85, 8.1, 8.86], [5.07, 5.75, 10.34], [3.52, 5.56, 7.04], [10.56, 10.55, 8.33], [1.04, 11.28, 3.0], [9.07, 1.37, 8.65], [3.8, 11.56, 5.64], [5.44, 8.55, 6.18], [9.97, 9.21, 1.61], [0.34, 0.37, 6.49], [11.86, 1.34, 10.51], [0.72, 10.31, 11.44], [4.89, 1.5, 2.95], [11.22, 6.46, 6.94], [1.45, 5.05, 10.84], [1.89, 3.12, 4.27], [10.8, 7.83, 10.48], [8.79, 0.25, 2.2], [3.22, 5.1, 1.67], [5.32, 11.93, 0.08]], "O": [[0.1, 11.49, 8.07], [5.21, 7.71, 11.49], [1.34, 4.88, 0.6], [9.24, 9.44, 9.87], [5.48, 5.17, 6.41], [3.42, 11.94, 11.37], [7.89, 6.78, 10.42], [11.84, 9.93, 3.0], [10.43, 3.68, 3.41], [12.25, 3.4, 11.28], [4.64, 7.2, 8.81], [10.59, 4.82, 0.78], [5.6, 10.26, 4.91], [3.69, 7.71, 5.46], [5.81, 2.7, 4.64], [11.87, 1.86, 8.46], [0.22, 6.67, 11.22], [3.31, 2.88, 2.58], [3.92, 12.25, 1.61], [9.8, 1.33, 5.38], [0.64, 11.07, 5.25], [10.02, 7.42, 8.34], [4.48, 9.95, 7.67], [1.8, 8.79, 12.33], [3.88, 4.44, 8.88], [5.4, 0.28, 6.39], [8.71, 9.45, 3.43], [11.47, 9.27, 12.08], [7.44, 1.06, 9.92], [11.19, 4.7, 8.47], [11.82, 8.52, 6.19], [2.77, 7.2, 2.02], [4.37, 1.04, 8.95], [5.49, 1.53, 12.26], [0.69, 6.59, 7.74], [9.89, 2.32, 10.54], [12.01, 9.17, 9.34], [2.4, 9.72, 3.05], [9.7, 11.26, 0.97], [12.18, 3.48, 5.9], [3.0, 3.71, 5.91], [7.39, 2.09, 6.9], [8.2, 9.06, 0.24], [6.85, 11.91, 2.04], [8.61, 1.69, 0.78], [1.94, 5.06, 3.42], [3.36, 5.68, 11.57], [10.19, 12.13, 9.69], [3.48, 0.73, 4.28], [9.32, 6.73, 2.58], [1.8, 1.51, 10.0], [0.88, 11.54, 0.72], [2.37, 0.49, 7.0], [6.51, 9.59, 9.82], [6.61, 7.55, 4.26], [8.34, 11.91, 7.41], [8.1, 5.1, 4.45]], "Pb": [[7.42, 2.53, 11.62], [6.5, 9.67, 2.9], [10.25, 4.52, 10.69], [5.86, 5.11, 4.24], [6.16, 11.9, 8.57], [1.13, 8.82, 7.58], [7.16, 7.19, 0.03], [3.58, 9.07, 1.16], [1.89, 7.69, 4.13], [10.94, 10.2, 5.01], [8.39, 10.97, 11.38], [12.12, 3.38, 1.22], [0.4, 7.28, 0.96], [3.88, 2.55, 10.42], [2.3, 0.82, 0.37]]}}, "density": {"method": "The volume that VASP's r²SCAN+rVV10 gave after the learned potential's quench.", "known_error": "It was 4% from the measured density (root mean square) in 45 oxide glasses and dense films.", "g_per_cm3": 8.51}, "thermal_conductivity": {"method": "Calculated by the harmonic theory of Allen and Feldman, in r²SCAN+rVV10 without spin, by our plane-wave PAW DFT code. That relaxed the cell's atoms again at its volume, to 0.003 eV/Å, and found its force constants by perturbation theory, at 500 eV and Γ. They were interpolated to 4×4×4 wavevectors, with the long-ranged forces of the Born charges. A mode's diffusivity sums its couplings to the others by the heat flux, and we gave that sum's delta function a Gaussian's standard deviation of 0.61 meV, which is four spacings of the lower half of the modes. The modes have Bose–Einstein statistics, and the structure is frozen at every temperature. Anharmonicity, the long free paths of sound waves, any electrons' heat and a film's interfaces are left out.", "known_error": "It usually reads low, and it failed its check on films. For about 55 bulk oxide glasses at room temperature, it gave a median 0.8 of the measured value, and 0.65 to 1.1 for eight in ten. About a quarter of those were measured as diffusivities, which we multiplied by our own heat capacities. For 19 oxide and nitride films the median was 0.8 too, but that range was 0.5 to 1.6, and it predicted the changes between one laboratory's films no better than assuming none. In–Zn and In–Ga–Zn oxides read 0.45 to 0.75, and no oxide of Hf or Zr could be checked. Other temperatures are nearly unchecked, and the cold values can be much lower still, as Si₃N₄'s was at 100 K.", "cautions": ["Some of these results are doubtful; see the notes after them."], "at_300_k_w_per_m_k": 0.419, "along_x_y_and_z_at_300_k_w_per_m_k": [0.398, 0.416, 0.444], "by_temperature_w_per_m_k": {"100 K": 0.243, "150 K": 0.313, "200 K": 0.363, "250 K": 0.397, "300 K": 0.419, "400 K": 0.446, "500 K": 0.46, "600 K": 0.468}, "notes_on_the_results": {"cautions": ["In this cell, some interpolated modes away from Γ are imaginary, and are left out."]}}, "dielectric_response": {"method": "Perturbation theory in r²SCAN+rVV10 by our DFT code, on a shifted 2×2×2 mesh, with the ions' part from the harmonic modes at Γ. One soft mode can dominate that part in a cell.", "known_error": "These weren't themselves checked against measurements. In 356 oxide cells both constants were a median 2% above those of a method in VASP, whose static constant erred by about 25% against measured oxides. That one was 1.6 to 1.8 times too high for five of nine films with much La or Zr, and only 0.4 to 0.6 of the four highest measured constants, those of Nb₂O₅, SrTa₂O₆, LaLuO₃ and a bismuth borate.", "electronic_dielectric_constant": 5.42, "static_dielectric_constant": 26.5, "mean_born_charges_e": {"Bi": 3.76, "O": -2.6, "Pb": 2.88}}, "run_times": ["r²SCAN+rVV10 relaxation, perturbation theory with a field and Allen–Feldman sums in our DFT code (100 atoms): 930 s on 16 vCPUs (AMD EPYC)."]}